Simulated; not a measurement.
{"formula": "MoSeS", "space_group": "P6_3mc", "property": "Seebeck coefficient against doping and temperature", "of": {"carriers": "holes"}, "method": {"name": "Boltzmann equation at a constant relaxation time, on HSE06's bands with spin–orbit coupling, as our own script fitted them to its levels and r²SCAN's", "program": "The DFT code and BoltzTraP2 26.3.1", "known_error": "In our tests on 16 doped crystals with gaps under 1 eV in r²SCAN, it missed 66 measured coefficients by 20 μV/K in the median, and nine in ten by under 70. Our checks add no k-points between the lines that a note describes, so a value can occasionally be off by several times what they show, above all where many bands cross near an edge, as in a supercell."}, "notes": ["Each mass is that of one parabolic band with as many holes and the same conductivity or Seebeck coefficient.", "The values without an axis are for grains of all orientations side by side.", "While one sign of carrier conducts, the coefficient depends on how the relaxation time changes with energy, and not on its length. The second set of values has scattering in proportion to the density of states, which in doped crystals missed measurements by more, nearly always falling short, and sometimes had the wrong sign.", "Doping only moves the Fermi level in the static crystal's bands, which is crude at 10²¹ per cm³. Phonon drag and polarons are left out, and whether the crystal can be so doped or so heated isn't calculated."], "caution": "The crystal's structure or ground state is in some doubt; see the notes after the results.", "structure": {"cell": {"a": 3.238, "c": 12.733}, "sites": [["Mo", "2b", "1/3", "2/3", 0], ["Se", "2b", "1/3", "2/3", 0.367], ["S", "2b", "1/3", "2/3", 0.6195]], "relaxed_in": "r²SCAN+rVV10", "starting_structure": "a calculated one from the Open Quantum Materials Database"}, "values": {"net_doping_per_cm3": [1e+18, 1e+19, 1e+20, 1e+21], "seebeck_coefficient_microvolt_per_K": {"300 K": [460, 266, 101, 29], "600 K": [552, 355, 170, 61], "900 K": [605, 410, 220, 91]}, "seebeck_coefficient_with_scattering_by_density_of_states_microvolt_per_K": {"300 K": [416, 224, 71, -9], "600 K": [504, 308, 129, 2], "900 K": [553, 356, 168, 17]}, "seebeck_coefficient_by_axis_microvolt_per_K": {"a": {"300 K": [460, 266, 101, 32], "600 K": [551, 354, 170, 66], "900 K": [606, 412, 222, 98]}, "c": {"300 K": [461, 266, 102, 20], "600 K": [552, 355, 170, 44], "900 K": [600, 406, 214, 64]}}, "conductivity_over_relaxation_time_1e18_per_ohm_m_s": {"300 K": [0.037, 0.37, 3.6, 32], "600 K": [0.036, 0.36, 3.6, 31], "900 K": [0.035, 0.35, 3.5, 31]}, "conductivity_over_relaxation_time_by_axis_1e18_per_ohm_m_s": {"a": {"300 K": [0.041, 0.41, 4.0, 36], "600 K": [0.04, 0.4, 4.0, 36], "900 K": [0.039, 0.39, 3.9, 36]}, "c": {"300 K": [0.028, 0.28, 2.8, 23], "600 K": [0.028, 0.28, 2.8, 22], "900 K": [0.027, 0.27, 2.7, 21]}}, "undoped_seebeck_coefficient_microvolt_per_K": {"600 K": -178, "900 K": -102}, "undoped_seebeck_coefficient_with_scattering_by_density_of_states_microvolt_per_K": {"600 K": 771, "900 K": 574}, "undoped_seebeck_coefficient_by_axis_microvolt_per_K": {"a": {"600 K": -132, "900 K": -77}, "c": {"600 K": null, "900 K": -164}}, "undoped_conductivity_over_relaxation_time_1e18_per_ohm_m_s": {"600 K": 1.9e-05, "900 K": 0.0027}, "undoped_conductivity_over_relaxation_time_by_axis_1e18_per_ohm_m_s": {"a": {"600 K": 2e-05, "900 K": 0.0029}, "c": {"600 K": 1.6e-05, "900 K": 0.0022}}, "undoped_carriers_of_each_sign_per_cm3": {"600 K": 240000000000000.0, "900 K": 3.7e+16}, "fermi_level_below_the_valence_band_top_eV": {"300 K": [-0.07, -0.01, 0.09, 0.43], "600 K": [-0.2, -0.08, 0.07, 0.41], "900 K": [-0.35, -0.17, 0.03, 0.39]}, "conductivity_mass_in_electron_masses": {"300 K": [0.77, 0.77, 0.78, 0.89], "600 K": [0.78, 0.78, 0.79, 0.9], "900 K": [0.8, 0.8, 0.81, 0.92]}, "seebeck_mass_in_electron_masses": {"300 K": [0.77, 0.78, 0.79, 0.96], "600 K": [0.79, 0.79, 0.79, 1.0], "900 K": [0.81, 0.81, 0.82, 1.1]}, "highest_power_factor_over_relaxation_time_1e10_W_per_m_K2_s": {"300 K": 3.8, "600 K": 12, "900 K": 25}, "doping_at_that_power_factor_per_cm3": {"300 K": 6e+19, "600 K": 1e+21, "900 K": 1e+21}, "seebeck_coefficient_at_that_power_factor_microvolt_per_K": {"300 K": 128, "600 K": 61, "900 K": 91}, "with_a_coefficient_of_at_least_100_microvolt_per_K": {"highest_power_factor_over_relaxation_time_1e10_W_per_m_K2_s": {"600 K": 11, "900 K": 23}, "doping_at_that_power_factor_per_cm3": {"600 K": 2e+20, "900 K": 7e+20}, "seebeck_coefficient_at_that_power_factor_microvolt_per_K": {"600 K": 133, "900 K": 101}}, "gap_of_these_bands_eV": 1.35}, "ground_state": {"method": "r²SCAN+rVV10", "program": "dft", "energy_above_hull_meV_per_atom": 6, "magnetic_order": "none"}, "notes_on_the_results": {"notes": ["The bands are r²SCAN's, corrected by a fit to HSE06's own levels at 58 k-points. Near the edges the fit misses a point that is left out of it by about 7 meV, on average.", "The bands have a gap of 1.35 eV.", "The sums count the calculated bands' states within 1.2 eV of the band edges, with BoltzTraP2's limit on the Fermi function's argument (fd._FD_XMAX) set to 60. For the second set, our script finds the mean squared velocity at each energy in bins of 0.005 meV, on up to eight randomly shifted k-meshes.", "BoltzTraP2 interpolated the bands from 308 k-points that symmetry leaves distinct, and misses further points near the edges by about 2 meV. The crystal's lattice planes lie up to 12.7 Å apart, so each k-point near a band edge was put on a line of 12 across the zone, at right angles to those planes. As a check, the sums were repeated with lines of half as many, and with a Fourier series that is smoother from one line to the next, each time with other random shifts. That changes the given tables of Seebeck coefficients and conductivities by 5% or less, with a coefficient's size taken as at least 86 μV/K and at most 500. Any that it changes by over 5%, or doesn't give, is null, as is an axis's coefficient wherever its conductivity is. So is any mass or power factor that rests on one, or itself changes by over 10%, or whose best doping isn't settled.", "The undoped values hang on the gap, and the coefficient above all on the assumption that electrons and holes have the same relaxation time. At 600 and 900 K the two sets disagree even in its sign, so the bands alone don't settle it. At 600 and 900 K they hold only for a perfect crystal, since a real one's defects can outnumber so few carriers. At 300 K so few carriers cross the gap that they aren't given.", "The highest power factor is sought among the dopings of 10¹⁷ to 10²¹ per cm³ that give the coefficient the carriers' own sign, and leave the Fermi level within 0.5 eV of the gap. At 600 and 900 K it is still rising at one of those limits. At 600 and 900 K its coefficient is under 100 μV/K in size, so the carriers' own conduction of heat would leave a poor thermoelectric.", "The remaining notes are on the crystal's structure and ground state.", "At its size, the gap in r²SCAN+rVV10 is typically 20 to 40% too narrow, by our tests, and can be under half the real one."]}, "run_times": {"this_property": ["r²SCAN single point, 2 runs (6 atoms): 5 s (98 k-points) and 7 s (432 k-points) on 4 vCPUs (AMD EPYC).", "r²SCAN single point with band energies, 3 runs (6 atoms, 300 k-points): from 8 s (bands at 20 k-points) to 13 s (bands at 124 k-points) on 4 vCPUs (AMD EPYC), summing to 29 s.", "r²SCAN+SOC single point with band energies, 4 runs (6 atoms, 243 k-points): from 12 s (bands at 38 k-points) to 36 s (bands at 94 k-points) on 16 vCPUs, summing to 1.7 min.", "r²SCAN+SOC single point with band energies, 3 runs (6 atoms, 243 k-points): from 11 s (bands at 10 k-points) to 23 s (bands at 14 k-points) on 4 vCPUs (AMD EPYC), summing to 51 s.", "Gaussian-process model of a hybrid's correction to the bands, 4 runs: 1 to 2 s each on 4 vCPUs (AMD EPYC), summing to 7 s.", "HSE06+SOC single point with band energies, 3 runs (6 atoms, 72 k-points, light settings): from 76 s (bands at 13 k-points) to 96 s (bands at 18 k-points) on 16 vCPUs (AMD EPYC), summing to 4.3 min.", "BoltzTraP2, band interpolation and Boltzmann transport, 3 runs (6 atoms, 12 bands): from 26 s (200 irreducible k-points) to 28 s (308 irreducible k-points) on 4 vCPUs (AMD EPYC), summing to 81 s.", "Together these used 1.8 vCPU-hours."]}}